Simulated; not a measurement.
{"material": "amorphous Hf₉₁Al₉ oxide", "family": "amorphous high-κ oxides", "design": {"base": "Hf", "second": "Al", "second_percent": 9, "third": null, "third_percent": 0, "fourth": null, "fourth_percent": 0, "nitrogen": 0}, "nominal_atomic_percent": {"Al": 3.05, "Hf": 30.8, "O": 66.16}, "method": "One cell of this glass, which learned potentials quenched from the melt and DFT then relaxed. One cell's values scatter about the glass's. Springs kept the hot anions from pairing. So fast a quench leaves more disorder than a real glass has, and the composition may really crystallise or unmix. VASP then calculated the cells in r²SCAN+rVV10 at one k-point, without spin. A cell counts as relaxed if no force is over 0.15 eV/Å. A learned potential proposes how the ions follow a strain or a field, and directions in which it slides are pinned. That can leave one cell's modulus a fifth too high. The moduli are Voigt's averages, an upper bound. Neighbours are counted within 1.32 times the cation's usual distance to its three nearest anions, and their means are over the cations. The mean bond length averages each kind of bond's median. The formation energy is from the elements' crystals and molecules, whose runs had their own cutoff and k-meshes, with no correction. The electrons' responses are plain r²SCAN's. The spectrum is of independent electrons on a finer mesh, with the empty bands raised by HSE06's shift. Tauc's line is fitted where α is 30,000 to 200,000 per cm, and no gap is given where it ends well below the cells' lowest transitions. The index is at 633 nm, from ε∞ in a finite field, with that spectrum's dispersion.", "check_against_measurements": {"summary": "Against measurements on dense films and bulk glasses of oxides and oxynitrides, this method's mean error, and its root-mean-square error in a change, were: density 1% low and 5% (45 cases); Young's modulus 18% low and 21% (29 cases); index 1% high and 3% (34 cases); dielectric constant κ 3% low and 37% (76 cases); Tauc gap 13% low and 23% (31 cases, and 1 with no value). Over amorphous materials of all sorts, they were 1% high and 2% for 50 bond lengths, and 1% high and 13% for 53 coordination numbers. No formation energy or thermal conductivity was compared.", "properties": {"density": {"bar": "met", "least_change_taken_as_resolved": "12%"}, "Young's modulus": {"bar": "missed, with an error in a change of 21% (23% among films), against a bar of 11% and 64% for predicting no change", "least_change_taken_as_resolved": "26%"}, "refractive index": {"bar": "missed, with an error in a change of 4.1% among films, against a bar of 3.5% and 19% for predicting no change", "least_change_taken_as_resolved": "7%"}, "dielectric constant κ": {"bar": "missed, with an error in a change of 37% (45% among films), against a bar of 15% and 90% for predicting no change", "least_change_taken_as_resolved": "57%"}, "Tauc gap": {"bar": "missed, with an error in a change of 23%, against a bar of 9% and 39% for predicting no change", "least_change_taken_as_resolved": "26%"}, "mean bond length": {"bar": "missed, with an error in a change of 2.7% among films, against a bar of 2% and 22% for predicting no change", "least_change_taken_as_resolved": "4%"}, "mean coordination number": {"bar": "missed, with an error in a change of 13% (15% among films), against a bar of 10% and 69% for predicting no change", "least_change_taken_as_resolved": "17%"}}}, "atoms_in_the_cell": {"Al": 4, "Hf": 31, "O": 68}, "density_g_per_cm3": 9.032, "youngs_modulus_gpa": 153.115, "mean_coordination": 6.171, "mean_bond_length_angstrom": 2.073, "formation_energy_ev_per_atom": -3.692, "static_dielectric_constant": 18.688, "refractive_index": 2.065, "tauc_gap_ev": 5.526, "bulk_modulus_gpa": 149.484, "shear_modulus_gpa": 57.593, "electronic_dielectric_constant": 4.147, "hse06_gap_between_levels_at_gamma_ev": 5.122, "failures": [], "structure_from_the_learned_potential": {"cubic_cell_side_angstrom": 10.816, "positions_angstrom": {"Al": [[1.717, 8.546, 0.9], [8.565, 6.339, 6.513], [5.685, 7.88, 0.463], [4.129, 0.21, 6.872]], "Hf": [[4.744, 3.3, 6.681], [4.877, 10.469, 1.613], [2.448, 2.549, 9.015], [9.369, 1.242, 4.891], [0.148, 5.497, 2.304], [6.928, 7.244, 3.402], [5.81, 5.461, 8.822], [10.283, 1.409, 9.78], [3.849, 9.185, 8.863], [0.923, 0.272, 6.907], [2.922, 5.226, 0.41], [8.493, 1.298, 1.648], [8.125, 9.251, 5.911], [10.273, 9.146, 3.019], [1.572, 3.413, 5.103], [7.735, 7.795, 9.177], [3.665, 7.288, 2.745], [4.831, 4.37, 3.535], [10.28, 5.384, 9.348], [6.101, 1.3, 4.152], [2.546, 0.054, 3.718], [0.454, 8.576, 8.786], [1.007, 7.568, 5.41], [4.636, 7.483, 6.005], [1.647, 2.205, 1.408], [7.832, 5.075, 0.853], [7.035, 0.044, 9.339], [8.438, 3.258, 7.747], [2.51, 5.577, 7.816], [8.021, 4.153, 4.15], [5.433, 2.748, 0.534]], "O": [[7.926, 5.98, 4.925], [7.116, 6.77, 7.454], [4.515, 9.276, 10.816], [5.157, 2.639, 2.516], [1.145, 8.943, 6.932], [7.166, 6.981, 1.249], [7.086, 9.157, 10.497], [9.68, 0.289, 3.111], [10.401, 1.945, 1.083], [0.108, 9.128, 1.2], [2.783, 0.074, 8.176], [1.791, 1.942, 3.451], [1.561, 5.709, 5.935], [5.44, 8.456, 2.359], [9.843, 10.487, 6.032], [1.491, 4.431, 9.456], [6.164, 3.443, 4.909], [9.595, 7.739, 6.191], [3.59, 3.565, 4.874], [3.403, 7.449, 7.789], [10.657, 10.457, 8.735], [3.828, 5.32, 9.387], [8.662, 0.452, 10.677], [0.697, 1.922, 8.085], [2.569, 3.554, 7.112], [2.658, 0.468, 5.713], [5.734, 0.885, 0.021], [0.982, 9.606, 4.239], [0.878, 6.583, 8.418], [8.044, 2.213, 3.507], [1.684, 6.777, 1.23], [8.458, 8.559, 3.683], [5.055, 6.444, 4.112], [4.276, 6.759, 0.858], [3.33, 5.203, 2.54], [4.569, 10.808, 3.737], [4.393, 2.534, 8.527], [4.416, 9.311, 6.651], [9.416, 5.125, 7.444], [3.131, 0.709, 1.693], [9.052, 4.857, 2.582], [6.562, 3.841, 7.728], [4.63, 5.443, 6.888], [7.51, 0.268, 5.202], [9.651, 3.382, 9.406], [7.781, 9.405, 7.908], [7.533, 2.96, 0.911], [5.134, 1.403, 6.039], [6.434, 8.268, 5.221], [8.795, 3.054, 5.782], [1.466, 1.394, 10.381], [2.983, 7.728, 4.763], [9.9, 5.582, 0.487], [7.892, 5.649, 9.65], [5.69, 7.361, 9.506], [0.179, 7.19, 3.558], [5.879, 4.587, 10.713], [2.804, 9.071, 2.229], [2.042, 8.766, 9.991], [0.357, 4.33, 3.931], [1.32, 4.178, 1.336], [3.369, 3.136, 0.268], [0.367, 1.839, 5.576], [8.271, 1.379, 8.327], [6.65, 5.028, 2.775], [5.287, 10.631, 8.427], [9.689, 7.555, 9.443], [6.715, 0.336, 2.357]]}}, "structure_relaxed_by_dft": {"cubic_cell_side_angstrom": 10.735, "positions_angstrom": {"Al": [[1.787, 8.447, 0.843], [8.396, 6.316, 6.531], [5.581, 7.864, 0.519], [4.101, 0.13, 6.853]], "Hf": [[4.757, 3.231, 6.615], [4.894, 10.449, 1.649], [2.469, 2.364, 8.929], [9.378, 1.268, 4.788], [0.083, 5.565, 2.222], [7.079, 7.095, 3.352], [5.674, 5.39, 8.778], [10.179, 1.395, 9.698], [3.987, 8.861, 8.849], [0.943, 0.319, 6.862], [2.868, 5.209, 0.461], [8.382, 1.314, 1.594], [8.12, 9.232, 5.868], [10.275, 9.091, 2.962], [1.534, 3.469, 4.985], [7.657, 7.714, 9.173], [3.774, 7.264, 2.851], [4.893, 4.261, 3.474], [10.247, 5.287, 9.247], [6.098, 1.33, 4.154], [2.525, 0.051, 3.679], [0.446, 8.483, 8.704], [1.096, 7.511, 5.418], [4.791, 7.327, 6.009], [1.596, 2.178, 1.389], [7.707, 5.028, 0.842], [6.981, 0.02, 9.272], [8.372, 3.211, 7.647], [2.46, 5.438, 7.723], [8.371, 4.226, 4.038], [5.29, 2.74, 0.306]], "O": [[7.754, 5.826, 5.012], [6.887, 6.743, 7.419], [4.452, 9.254, 0.084], [5.085, 2.591, 2.348], [1.208, 8.929, 6.898], [6.969, 6.901, 1.203], [7.016, 9.052, 10.477], [9.664, 0.299, 3.019], [10.272, 2.008, 1.05], [0.176, 9.07, 1.13], [2.772, 0.444, 8.093], [1.737, 1.952, 3.418], [1.516, 5.487, 5.73], [5.454, 8.432, 2.392], [9.816, 10.454, 5.973], [1.414, 4.392, 9.347], [6.113, 3.348, 4.896], [9.493, 7.675, 6.212], [3.556, 3.493, 4.792], [3.343, 7.29, 7.642], [10.593, 10.361, 8.658], [3.695, 5.373, 9.344], [8.6, 0.382, 10.591], [0.583, 1.971, 8.033], [2.604, 3.391, 7.043], [2.684, 0.355, 5.655], [5.765, 0.848, 0.061], [0.985, 9.529, 4.271], [0.806, 6.527, 8.093], [8.056, 2.308, 3.421], [1.467, 6.668, 0.974], [8.503, 8.504, 3.684], [5.184, 6.336, 4.094], [4.097, 6.833, 0.864], [3.357, 5.234, 2.569], [4.545, 0.045, 3.726], [4.522, 2.749, 8.715], [4.436, 9.15, 6.693], [9.269, 5.108, 7.432], [3.062, 0.658, 1.672], [8.83, 5.78, 2.655], [6.532, 3.862, 7.647], [4.561, 5.329, 6.833], [7.528, 0.338, 5.155], [9.513, 3.354, 9.322], [7.736, 9.303, 7.882], [7.436, 2.952, 0.758], [5.136, 1.325, 6.084], [6.49, 8.211, 5.173], [8.797, 3.034, 5.719], [1.41, 1.315, 10.307], [3.056, 7.604, 4.813], [9.761, 5.262, 0.48], [7.669, 5.639, 9.594], [5.491, 7.4, 9.402], [0.358, 7.155, 3.538], [5.677, 4.672, 0.009], [2.738, 8.932, 2.291], [2.1, 8.657, 9.832], [10.547, 4.181, 3.838], [1.326, 4.156, 1.503], [3.229, 3.081, 0.248], [0.442, 1.877, 5.538], [8.153, 1.342, 8.254], [6.744, 4.786, 2.753], [5.183, 10.504, 8.447], [9.624, 7.415, 9.43], [6.733, 0.33, 2.413]]}}, "run_times": ["melt and quench on the learned potential PET-MAD-S 1.6 (with VASP's single points, to correct its pressure), 2 runs (98 to 103 atoms): 5,859 to 6,130 s each on 4 vCPUs (AMD EPYC).", "r²SCAN+rVV10 relaxation in VASP, 6 runs (98 to 103 atoms): 301 to 1,627 s each on 16 vCPUs (AMD EPYC, Intel Xeon).", "r²SCAN response to a field in VASP, 4 runs (98 to 103 atoms): 829 to 1,799 s each on 16 vCPUs (AMD EPYC, Intel Xeon).", "r²SCAN+rVV10 force constants in VASP, 4 runs (98 to 103 atoms): 708 to 1,133 s each on 16 vCPUs (AMD EPYC).", "r²SCAN+rVV10 elastic constants in VASP, 6 runs (98 to 103 atoms): 741 to 1,179 s each on 16 vCPUs (AMD EPYC, Intel Xeon).", "HSE06 levels in VASP, 4 runs (98 to 103 atoms): 182 to 392 s each on 16 vCPUs (AMD EPYC, Intel Xeon).", "r²SCAN optical spectrum in VASP, 4 runs (98 to 103 atoms): 512 to 831 s each on 16 vCPUs (AMD EPYC).", "melt and quench on the learned potential PET-MAD-S 1.6, 4 runs (98 to 100 atoms): 3,828 to 9,677 s each on 4 vCPUs (AMD EPYC, Intel Xeon)."]}